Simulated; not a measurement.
{"formula": "Mg(H2SO4)2(HSO4)2", "space_group": "P2_1/c", "property": "relaxed structure and formation energy", "method": {"name": "r²SCAN+rVV10", "program": "dft", "known_error": "On molecular and organic crystals with hydrogen in our tests, none with a Hubbard U, it put 14 formation energies 0.1 eV per atom below their measured enthalpies, and made volumes 5% too small, on average. Its competing phases and elements may have used any of our builds. Put on one zero, their energies agreed within 0.13 meV per atom in nine of ten, but about one magnetic run in fifty ended in another state."}, "notes": ["A learned potential took the relaxation's first steps, and DFT finished it. No distortion of lower symmetry was looked for, except any that an order of spins or orbitals brings, so the crystal may be unstable against one.", "The hull is built from a list of measured and predicted phases of these elements, in the same method. Most of those were relaxed by a learned potential and then loosely by DFT, which in a few left the potential's cell as it was.", "The formation energy leaves out zero-point energy, which matters with so much hydrogen.", "A label such as H1 counts that element's sites, in the structure's order.", "The formation energy is relative to hcp Mg, H₂ molecules, orthorhombic S₈ and O₂ molecules.", "Our list of phases has no other structure of this formula, so none was compared.", "The gap in r²SCAN+rVV10 is typically 20 to 30% too narrow, by our tests."], "structure": {"cell": {"a": 5.053, "b": 15.201, "c": 7.694, "beta": 104.6}, "sites": [["Mg", "2a", 0, 0, 0], ["H", "4e", 0.1728, 0.2316, 0.7984], ["H", "4e", 0.2797, 0.5246, 0.0901], ["H", "4e", 0.4403, 0.7384, 0.8597], ["S", "4e", 0.1345, 0.6664, 0.2486], ["S", "4e", 0.4195, 0.085, 0.7594], ["O", "4e", 0.0218, 0.1075, 0.1696], ["O", "4e", 0.0531, 0.2354, 0.3649], ["O", "4e", 0.2893, 0.6286, 0.1339], ["O", "4e", 0.2881, 0.0578, 0.8976], ["O", "4e", 0.2741, 0.0411, 0.5787], ["O", "4e", 0.2922, 0.5623, 0.6989], ["O", "4e", 0.3228, 0.7168, 0.4044], ["O", "4e", 0.3744, 0.1794, 0.7185]], "relaxed_in": "r²SCAN+rVV10", "before_relaxation": {"source": "a calculated one from the Materials Project", "space_group": "P2_1/c", "cell": {"a": 5.212, "b": 15.386, "c": 8.296, "beta": 103.53}, "sites": [["Mg", "2a", 0, 0, 0], ["H", "4e", 0.1932, 0.2347, 0.8021], ["H", "4e", 0.288, 0.5238, 0.1147], ["H", "4e", 0.4159, 0.7359, 0.835], ["S", "4e", 0.117, 0.6658, 0.2502], ["S", "4e", 0.4244, 0.0847, 0.7743], ["O", "4e", 0.0219, 0.1089, 0.1599], ["O", "4e", 0.0771, 0.2286, 0.3614], ["O", "4e", 0.2658, 0.6257, 0.1431], ["O", "4e", 0.2763, 0.059, 0.8954], ["O", "4e", 0.2977, 0.0419, 0.6034], ["O", "4e", 0.2976, 0.5603, 0.6783], ["O", "4e", 0.299, 0.7225, 0.3839], ["O", "4e", 0.3922, 0.1791, 0.7364]]}}, "values": {"formation_energy_eV_per_atom": -1.457, "energy_above_hull_meV_per_atom": 0, "cohesive_energy_eV_per_atom": 4.19, "band_gap_eV": 6.96, "gap_is_direct": true, "least_direct_gap_eV": 6.96, "density_g_per_cm3": 2.41, "volume_Å3_per_atom": 10.59, "magnetic_order": "none", "dimensions_of_bonding": 1, "is_polar": false, "nearest_neighbours_Å": {"H–O": 1.0, "S–O": 1.44, "Mg–O": 2.02}, "neighbours": {"Mg": "6 O (2 at 2.02, 2 at 2.07 and 2 at 2.08 Å) [MgO₆ octahedron]", "H1, H2 and H3": "1 O at 1.00 to 1.02 Å, facing 1 O at 1.53 to 1.62 Å (O–H···O 173 to 174°)", "S1 and S2": "4 O at 1.44 to 1.55 Å", "O1, O4 and O6": "1 S at 1.44 to 1.45 Å and 1 Mg at 2.02 to 2.08 Å", "O2, O5 and O7": "1 H at 1.00 to 1.02 Å and 1 S at 1.53 to 1.55 Å", "O3 and O8": "1 S at 1.44 to 1.47 Å"}, "lowest_mixture_of_other_formulas": [{"formula": "H2SO4", "space_group": "P2_1/c", "share_of_atoms": 0.518, "formation_energy_eV_per_atom": -1.233, "structure_is_from": "the Materials Project"}, {"formula": "Mg(HSO4)2·H2O", "space_group": "P2_1/c", "share_of_atoms": 0.296, "formation_energy_eV_per_atom": -1.588, "structure_is_from": "the Materials Project"}, {"formula": "MgS2O7", "space_group": "P-1", "share_of_atoms": 0.185, "formation_energy_eV_per_atom": -1.832, "structure_is_from": "the Materials Project"}], "energy_above_that_mixture_meV_per_atom": -8}, "measured": ["Measured at an unlisted temperature: a = 5.091 Å, b = 15.329 Å, c = 7.882 Å and β = 104.19° (Kristallografiya 35, 852, 1990; COD 1100085). The relaxed volume is 4.1% smaller. In the measured cell, the relaxed fractional coordinates put every atom but H within 0.12 Å of its measured place, and every H within 0.34 Å. A measured place of H is often rough, above all where it was found with X-rays, which hardly see H and put it too near the atom that it is bonded to.", "Measured: volume 11.04 Å³/atom (diffraction)."], "notes_on_the_results": {"notes": ["Through its 6 O, Mg shares corners with 6 S. Through its 4 O, S1 shares a corner with 1 Mg. Through its 4 O, S2 shares corners with 2 Mg.", "The strongest bonds, judged by their lengths, form chains, and the shortest contact between those is H–O at 1.53 Å. Between atoms other than H it is O–O at 2.54 Å.", "The relaxed crystal is itself among the listed phases, one from the Materials Project, and the Materials Project or the COD lists a sample in its space group.", "No moments survive from a start with parallel spins.", "The band gap is direct, at Γ."]}, "run_times": {"relaxation_and_ground_state": ["The learned potential PET-MAD, first guess at the structure, which DFT may not use (54 atoms): 37 s on 4 vCPUs (AMD EPYC).", "r²SCAN+rVV10 single point (54 atoms, 16 k-points, spin-polarised): 19 s on 16 vCPUs (AMD EPYC).", "r²SCAN+rVV10 relaxation, 2 runs (54 atoms): 30 s (72 k-points, 2 steps) and 34 s (16 k-points, 11 steps) on 16 vCPUs (AMD EPYC).", "r²SCAN+rVV10 single point with band energies, 2 runs (54 atoms, 20 k-points): 17 s (bands at 15 k-points) and 26 s (bands at 55 k-points) on 16 vCPUs (AMD EPYC).", "Together these used 36 vCPU-minutes."]}}